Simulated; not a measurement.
{"formula": "ZnGa5Bi", "space_group": "P4/mmm", "property": "optical response and colour of a metal", "method": {"name": "r²SCAN", "program": "dft", "known_error": "In our tests on 21 metals, its reflectance near 633 nm missed the measured one by 4 percentage points in the median, but by 19 to 28 in copper, TiN and AuAl₂, and in an earlier test by 38 in VN."}, "notes": ["The spectrum is that of independent particles, without local fields or spin–orbit coupling. The free electrons' damping isn't calculated, but taken as 0.1 eV. The transitions between bands are smeared by 0.1 eV, and their lifetimes, which would smooth peaks and dips, are left out.", "A reflectance is a flat surface's at normal incidence, and the colour is that of its mirror reflection in daylight. They and ε are means over polarisations. The film is free-standing and has that mean ε, and the sunlight is AM1.5G. The sphere is far smaller than the wavelength, and a value for a range is a mean over photon energy.", "The lowest plasmon is taken as the first energy at which ε₁ rises through zero with an ε₂ under 2, or under 5 if that zero is sharp. The strongest peak of energy loss can lie far higher. Over 8 eV ε₁ often grazes zero, so the plasmon can be many eV wide, and another zero could have counted. Its energy hasn't been tested against measurement."], "values": {"unscreened_plasma_energy_of_free_electrons_eV": 8.59, "least_unscreened_plasma_energy_over_polarisations_eV": 8.18, "polarisation_of_plasmon_and_onset": "along c", "lowest_plasmon_eV": 13.62, "interband_onset_eV": null, "reflectance_percent": {"450 nm": 85, "550 nm": 88, "633 nm": 88, "650 nm": 88}, "permittivity_at_633_nm": {"ε1": -45, "ε2": 23}, "interband_ε2": {"0.5 eV": 186, "0.75 eV": 121, "1 eV": 87, "1.25 eV": 68, "1.5 eV": 50, "2 eV": 21, "3 eV": 8.7, "5 eV": 2.5}, "plasmonic_quality_−ε1/ε2_at_633_nm": 2.0, "colour_CIELAB": {"L*": 95, "a*": 0, "b*": 2, "C*": 2}, "sunlight_absorbed_by_an_opaque_piece_percent": 13, "daylight_through_a_10_nm_film_percent": 11, "width_of_hyperbolic_range_eV": 0.0, "absorption_of_a_small_sphere_in_water_um2_per_um3": {"400 to 700 nm": 4.5, "700 to 1350 nm": 1.1}, "mean_interband_ε2_from_800_to_2500_nm": 95}, "structure": {"cell": {"a": 4.059, "c": 8.638}, "sites": [["Zn", "1a", 0, 0, 0], ["Ga", "1c", 0.5, 0.5, 0], ["Ga", "4i", 0, 0.5, 0.2321], ["Bi", "1d", 0.5, 0.5, 0.5]], "relaxed_in": "r²SCAN", "starting_structure": "a calculated one from the Alexandria database"}, "ground_state": {"method": "r²SCAN", "program": "dft", "energy_above_hull_meV_per_atom": 164, "magnetic_order": "none"}, "notes_on_the_results": {"notes": ["The free electrons' plasma energy is 8.59 eV (8.2 across c and 9.4 along c). The plasmon is given for light polarised along c, where the crystal conducts best. With the transitions between bands, the lowest plasmon lies at 13.62 eV, where that polarisation's ε₁ rises through zero and ε₂, with the free electrons' part, is 0.20.", "For light polarised along c, the ε₂ of the transitions between bands is already over 1 at 0.3 eV, the lowest energy that is looked at, so no onset is given. A clear window, in which it stays under 1 just above the plasmon, is looked for only where the plasmon lies under 5 eV.", "At 633 nm, depending on the polarisation, it reflects 86% across c and 92% along c, a contrast of 6 points.", "The absorption of a small sphere of it in water has no strong, clear peak between 0.5 and 5 eV, but rises to 53 μm² per μm³ by 5 eV. The sphere's plasmon needs ε₁ near −3.5 and a small ε₂."]}, "run_times": {"this_property": ["r²SCAN single point with independent-particle optics (7 atoms, 432 k-points, 91 bands, k·p interpolation between the k-points): 70 s on 4 vCPUs (AMD EPYC)."]}}